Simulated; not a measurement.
{"formula": "CaTaGe3", "space_group": "P6_3/mmc", "property": "orbital make-up of the electronic states", "method": {"name": "r²SCAN, with Löwdin's projections of the states", "program": "our DFT code", "known_error": "In our tests on 61 crystals, our DFT code and VASP agreed within 0.05 eV on a centre and 1 point on a share nine times in ten, but another choice of orbitals often changes a share by 10 to 60% of itself, and typically moves a centre by 0.1 eV, or by 0.3 for an early metal's d and 0.7 for a metal's p."}, "notes": ["Our DFT code projects the states on free atoms' orbitals, made orthogonal by Löwdin's method, and our own script averages over energy, so counts and shares are approximate.", "A shell's centre is the mean energy of the middle 80% of its filled states, over all its element's atoms, and its marks are the means around their 10% and 90% points. Its count includes its share of the bonds, so a formally empty shell has one too.", "Energies are from the Fermi level, and states are counted down to −17 eV. A shell may have gaps between its marks, so its centre is a mean and needn't be a level. Weight in a distant band can pull a mark far out, and the centre too.", "Densities of states are of both spins, and are converged to about 5%, except beside narrow peaks and in dips. Those at the Fermi level are averaged over about 0.1 eV, so beside a steep edge they take in its tail.", "The rest of the states lies in shells that aren't named, such as most elements' outer s, or in no orbital, as between the atoms. Most metals' empty p shells aren't projected on, so their neighbours' counts and shares take in part of that weight.", "The empty d shell of Ca is projected on for the shares, and not for the counts.", "The d shell of Ca is wide enough to take in part of the neighbours' states, so its weight at the Fermi level can be too high.", "These states are calculated without spin–orbit coupling, which would split Ta 5d."], "values": {"filled_shells": {"Ta 5d": {"electrons_per_atom": 4.2, "centre_eV": -2.67, "lower_mark_eV": -6.7, "upper_mark_eV": -0.9}, "Ge 4s": {"electrons_per_atom": 1.4, "centre_eV": -8.94, "lower_mark_eV": -11.5, "upper_mark_eV": -5.0}, "Ge 4p": {"electrons_per_atom": 3.1, "centre_eV": -3.16, "lower_mark_eV": -7.6, "upper_mark_eV": -1.1}}, "states_at_the_fermi_level_per_eV_per_atom": 0.23, "mean_states_per_eV_per_atom_in_ranges_from_the_fermi_level": {"−1.5 to 0 eV": 0.47, "−0.3 to 0 eV": 0.22, "0 to 0.3 eV": 0.28, "0 to 1.5 eV": 0.34}, "shares_at_the_fermi_level_percent": {"Ta 5d": 44, "Ge 4p": 37, "Ca 3d": 8, "Ge 4s": 6, "the rest": 5}, "states_at_the_fermi_level_per_eV_per_atom_of_its_element": {"Ca 3d": 0.089, "Ta 5d": 0.51, "Ge 4s": 0.023, "Ge 4p": 0.14}}, "structure": {"cell": {"a": 6.293, "c": 5.908}, "sites": [["Ca", "2c", "1/3", "2/3", 0.25], ["Ta", "2a", 0, 0, 0], ["Ge", "6h", 0.8001, 0.6002, 0.25]], "relaxed_in": "r²SCAN", "starting_structure": "a calculated one from the Alexandria database"}, "ground_state": {"method": "r²SCAN", "program": "our DFT code", "energy_above_hull_meV_per_atom": 81, "magnetic_order": "none"}, "notes_on_the_results": {"notes": ["Within 1.5 eV of the Fermi level the density of states, per eV and atom and averaged over about 0.1 eV, is highest (0.98) at −1.25 eV. It stays above half of that from −2.28 to −0.93 eV, which reaches beyond those 1.5 eV. Within 1.5 eV of the Fermi level it is lowest (0.17) at −0.70 eV."]}, "run_times": {"this_property": ["Our DFT code, r²SCAN single point with density of states, 2 runs (10 atoms, 294 k-points, 1,584-point k-mesh for the density of states): 11 to 15 s each on 16 vCPUs (Intel Xeon).", "Of these, the runs added for the analysis of the shells (methods run: r²SCAN) used 4.0 vCPU-minutes.", "Of these, the runs added for the analysis of the Fermi level (methods run: r²SCAN) used 2.9 vCPU-minutes.", "A calculation may also rest on runs that weren't added for it."]}}